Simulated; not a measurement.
{"formula": "Ni3TeO6", "space_group": "R3", "property": "a magnetic insulator's quasiparticle gap, and each spin's band edges", "method": {"name": "spin-polarised G₀W₀, starting from the crystal as relaxed in r²SCAN+U (U = 2.4 eV on Ni)", "program": "VASP 6.6.1", "settings": {"start": "HSE06"}, "as_run": ["G₀W₀ from HSE06, by VASP, on its structure and magnetic order from r²SCAN+U, with the screening's full dependence on frequency and without spin–orbit coupling or phonons. The d orbitals of Ni are filled as in the ground state, but neither HSE06 nor G₀W₀ has a U.", "The shifts are those of like states in self-consistent r²SCAN+U, at the edges' k-points and others near them in energy. That run has a U of 4 eV, starts from the collinear filling of the d orbitals, and tries no other."], "by_quantity": ["band gap, least direct gap: G₀W₀ from HSE06", "band gap: G₀W₀ from HSE06 with spin–orbit coupling"], "spin_orbit_shift_from": {"band gap": "r²SCAN+U"}, "in_general": "One step of many-body perturbation theory corrects each spin's band edges, in the ground state's magnetic order. Multiplets and phonons are left out, as is spin–orbit coupling unless named. Against 15 magnets' measured, mostly optical gaps, G₀W₀ from r²SCAN missed by 0.35 eV on average. From HSE06 it was near for Mn²⁺, and otherwise 0.8–1.8 eV too wide. In one more, nearly gapless in r²SCAN, both were far too narrow. VASP calculates every self-energy. Our own scripts extrapolate its results in mesh and basis, carry the basis's effect from state to state by a fit, interpolate between k-points, and add spin–orbit shifts from r²SCAN+U, or else PBEsol+U.", "caveats": ["In tests on several magnets, a second GW code with other pseudopotentials gave gaps up to 0.6 eV wider or narrower, which the stated numerical error doesn't cover."]}, "notes": ["G₀W₀ from HSE06, by VASP, on its structure and magnetic order from r²SCAN+U, with the screening's full dependence on frequency and without spin–orbit coupling or phonons. The d orbitals of Ni are filled as in the ground state, but neither HSE06 nor G₀W₀ has a U."], "caution": "Some of these results are doubtful; see the notes after them.", "values": {"band_gap_by_G₀W₀_from_HSE06_in_eV": 4.01, "least_direct_gap_within_one_spin_by_G₀W₀_from_HSE06_in_eV": 4.1, "splitting_of_the_conduction_edge_between_the_spins_by_G₀W₀_from_HSE06_in_eV": 0, "splitting_of_the_valence_edge_between_the_spins_by_G₀W₀_from_HSE06_in_eV": 0, "edges_in_opposite_spins_by_G₀W₀_from_HSE06": false, "band_gap_of_the_HSE06_run_from_which_G₀W₀_starts_in_eV": 3.34, "margin_from_the_conduction_edge_up_to_the_lowest_empty_d_level_by_G₀W₀_from_HSE06_in_eV": 1.34, "band_gap_by_G₀W₀_from_HSE06_with_spin–orbit_coupling_in_eV": 4.0, "splitting_of_the_conduction_edge_between_the_spins_by_G₀W₀_from_HSE06_with_spin–orbit_coupling_in_eV": 0, "margin_from_the_conduction_edge_up_to_the_lowest_empty_d_level_by_G₀W₀_from_HSE06_with_spin–orbit_coupling_in_eV": 1.34}, "structure": {"cell": {"a": 5.117, "c": 13.805}, "sites": [["Ni", "3a", 0, 0, 0], ["Ni", "3a", 0, 0, 0.2026], ["Ni", "3a", 0, 0, 0.4933], ["Te", "3a", 0, 0, 0.694], ["O", "9b", 0.0309, 0.6916, 0.7641], ["O", "9b", 0.0406, 0.3706, 0.2694]], "relaxed_in": "r²SCAN+U (U = 2.4 eV on Ni)", "starting_structure": "a measured one from the Crystallography Open Database"}, "notes_on_the_results": {"notes": ["Band gap by G₀W₀: 4.01 eV, indirect. The least direct gap is 4.10 eV. That is in the zone of the magnetic cell, which is twice as large as the crystal's primitive cell and folds its bands.", "By their charge within the atoms' spheres, at the nearest k-points that were calculated, the states at the top are 49% O p and 39% Ni d, and those at the bottom 22% O p, 20% Te s and 19% O s. At the k-points that were calculated, the lowest empty level with 35% or more of its charge in d orbitals lies 1.34 eV above the bottom. It has 40% in them, with most on Ni. In HSE06 that margin is 1.05 eV. The bands are mixed, so counting d levels from another share moves G₀W₀'s margin, to 2.20 eV from 50%. In these runs HSE06's own gap is 3.34 eV. The electrons' permittivity ε∞, in the RPA on HSE06's orbitals, is 3.8 on the finest mesh. The quasiparticles' weights Z are 0.77 at the top and 0.83 at the bottom.", "Convergence: meshes of 8 and 16 k-points, with the screening and the empty bands cut off at 100 eV, put the two edge states 3.95 eV apart. Extrapolating the mesh changes that by 0.00 eV, and extrapolating the basis by +0.06 eV. These steps are numerical, and only their sum is G₀W₀'s gap. The basis's effect was found by G₀W₀ from r²SCAN+U on a coarse mesh, in the chemical cell with parallel spins, with cutoffs of up to 400 eV, and carried to these states by a fit on their orbitals. The gap's numerical error is about ±0.17 eV, mostly from the basis.", "With spin–orbit coupling and the spins along c, the gap is 4.00 eV and the lowest empty d level lies 1.34 eV above the bottom. The shifts are those of like states in self-consistent r²SCAN+U, at the edges' k-points and others near them in energy. That run has a U of 4 eV, starts from the collinear filling of the d orbitals, and tries no other."], "on_the_method": {"caveats": ["Its least direct gap is in the zone of its magnetic cell, which is larger than the crystal's primitive cell and folds its bands, so an indirect gap can appear direct.", "The gap's numerical error is about ±0.17 eV, mostly from the basis."], "uncertainty_of_the_calculation": {"band gap": "0.17 eV"}}}, "run_times": {"this_calculation": ["VASP, G₀W₀@HSE06 quasiparticle energies with ground states in r²SCAN+U and HSE06, 2 runs (20 atoms, 576 bands, 100 eV screening cutoff, spin-polarised): 38 min (2×2×2 k-mesh) and 73 min (16 k-points) on 32 vCPUs.", "VASP, G₀W₀@r²SCAN+U quasiparticle energies with their ground state, 2 runs (10 atoms, 4 k-points, spin-polarised): 97 s (288 bands, 100 eV screening cutoff) and 14 min (1,056 bands, 260 eV screening cutoff) on 16 vCPUs (AMD EPYC).", "VASP, G₀W₀@r²SCAN+U quasiparticle energies with their ground state (10 atoms, 4 k-points, 1,952 bands, 400 eV screening cutoff, spin-polarised): 13 min on 32 vCPUs (AMD EPYC).", "VASP, r²SCAN+U band energies with and without spin–orbit coupling, including their ground state (20 atoms, 4 k-points, spin-polarised): 15 min on 16 vCPUs (AMD EPYC).", "Together these used 74 vCPU-hours."]}}